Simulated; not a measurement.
{"formula": "CsScCl2F2", "space_group": "P4/mmm", "property": "effective masses", "method": {"name": "r²SCAN+rVV10 without spin–orbit coupling or phonons, as the bare bands' conductivity masses, averaged over each edge's carriers at 300 K", "program": "The DFT code and BoltzTraP2 26.3.1", "known_error": "In our tests against HSE06 with spin–orbit coupling, r²SCAN's mean masses were 8% off for the electrons of 12 semiconductors and 13% off for the holes of nine, which were mostly too light."}, "notes": ["A carrier's mass is the harmonic mean over directions.", "The distance to the next band is the least at one k-point, among the states within 0.1 eV of the edge.", "Spin–orbit coupling splits a degenerate valence top, and can make the holes' density-of-states mass lighter.", "The remaining notes are on the crystal's structure and ground state.", "The gap of a halide in r²SCAN+rVV10 is typically 25 to 35% too narrow, by our tests."], "values": {"electron_mass_mₑ": 2.7, "electron_masses_by_direction_mₑ": {"in the ab plane": 1.9, "along c": 37}, "electron_density_of_states_mass_mₑ": 5.7, "effective_density_of_conduction_states_at_300_K_per_cm3": 3.5e+20, "conduction_bottom_at": "Γ", "distance_to_the_next_conduction_band_eV": 0.0, "hole_mass_mₑ": 2.8, "hole_masses_by_direction_mₑ": {"in the ab plane": 2.6, "along c": 3.3}, "hole_density_of_states_mass_mₑ": 4.7, "effective_density_of_valence_states_at_300_K_per_cm3": 2.6e+20, "valence_top_at": "Γ", "distance_to_the_next_valence_band_eV": 0.0}, "structure": {"cell": {"a": 4.061, "c": 8.764}, "sites": [["Cs", "1a", 0, 0, 0], ["Sc", "1d", 0.5, 0.5, 0.5], ["Cl", "2h", 0.5, 0.5, 0.2166], ["F", "2e", 0, 0.5, 0.5]], "relaxed_in": "r²SCAN+rVV10", "starting_structure": "a calculated one, made by putting other elements into a structure from the Materials Project or the Crystallography Open Database and relaxing it with the learned potential PET-OMat"}, "ground_state": {"method": "r²SCAN+rVV10", "program": "dft", "energy_above_hull_meV_per_atom": 18, "magnetic_order": "none"}, "notes_on_the_results": {"notes": ["Two bands meet at the valence top, to within 5 meV."]}, "run_times": {"this_property": ["r²SCAN+rVV10 single point with band energies, 2 runs (6 atoms, 64 k-points): 5 s (bands at 1 k-point) and 9 s (bands at 50 k-points) on 4 vCPUs (Intel Xeon).", "r²SCAN+rVV10 single point with band energies, 4 runs (6 atoms, 64 k-points): from 5 s (bands at 320 k-points) to 7 s (bands at 199 k-points) on 16 vCPUs, summing to 24 s.", "BoltzTraP2, band interpolation and Boltzmann transport (6 atoms, 8 bands, 472 irreducible k-points): 7 s on 4 vCPUs (Intel Xeon).", "Together these used 7.8 vCPU-minutes."]}}